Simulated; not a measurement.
{"formula": "Y4C7", "space_group": "P2_1/c", "property": "vacancy", "of": {"defect": "C vacancy", "site": ["C", "4e", 0.4147, 0.1043, 0.6396], "charge": 0}, "method": {"name": "r²SCAN supercell, relaxed in a fixed cell", "program": "dft", "known_error": "In 25 pure metals the vacancy's energy was 0.3 eV from the measured one on average and up to 1.1 eV off, and five vacancies other than O's in compounds with a gap were 0.2 to 1.1 eV too low; no alloy or metallic compound was checked, and of magnetic compounds only two oxides, whose O vacancies were 0.3 and 0.9 eV too high."}, "notes": ["It is in a supercell of 132 atoms that repeats every 11.1 Å.", "In the compound the chemical potential of C is at most its element's, and wherever it is lower, the vacancy costs less by as much.", "Only the neutral defect was calculated, though in a crystal with a gap a charged one may cost less.", "An element's sites are numbered in the order in which the structure lists them.", "The remaining notes are on the crystal's structure and ground state.", "In an intermetallic compound, boride, carbide or silicide of a transition metal, the gap in r²SCAN can be too wide as well as too narrow."], "structure": {"cell": {"a": 3.708, "b": 12.607, "c": 13.778, "beta": 98.74}, "sites": [["Y", "4e", 0.1247, 0.0392, 0.3817], ["Y", "4e", 0.1326, 0.1959, 0.7896], ["Y", "4e", 0.2642, 0.7373, 0.4924], ["Y", "4e", 0.3008, 0.015, 0.1077], ["C", "4e", 0.1674, 0.6405, 0.3243], ["C", "4e", 0.2084, 0.1169, 0.95], ["C", "4e", 0.2456, 0.1101, 0.5484], ["C", "4e", 0.3033, 0.6515, 0.243], ["C", "4e", 0.3749, 0.671, 0.1521], ["C", "4e", 0.4099, 0.5837, 0.7714], ["C", "4e", 0.4147, 0.1043, 0.6396]], "relaxed_in": "r²SCAN", "starting_structure": "a calculated one from the Materials Project"}, "values": {"formation_energy_with_its_atom_put_in_its_element_eV": 1.27, "element_as": "graphite (space group P6_3/mmc)", "change_of_net_moment_muB": 0.0}, "ground_state": {"method": "r²SCAN", "program": "dft", "energy_above_hull_meV_per_atom": 0, "magnetic_order": "none"}, "notes_on_the_results": {"notes": ["Of the sites that DFT relaxed, the cheapest is C7. With no atom moved, it would take 5.44 eV in a run without spin, and perhaps far less with spin.", "Relaxing moves the nearest atoms: 2 C by 0.38 to 0.91 Å inwards. The distances that shorten by 0.4 Å or more, to under 3.6 Å, are 1 C–C from 2.64 to 1.32 Å and 1 C–Y from 3.58 to 2.63 Å.", "The crystal's gap in r²SCAN is 0.84 eV, and the vacancy leaves 2.0 electrons in it, about 0.4 eV above the valence band.", "A learned potential (PET-OMat) gave DFT its first guesses, and found no other low minimum by pushing the atoms around this vacancy. From the undistorted crystal, DFT reached the same energy. Also relaxed: C6, at the same energy (its largest move is C's 1.03 Å, its shortest new contact is C–Y at 2.57 Å and its highest filled level lies about 0.4 eV above the valence band); C3, at the same energy (its largest move is C's 0.42 Å, its shortest new contact is C–Y at 3.08 Å and its highest filled level lies about 0.4 eV above the valence band); C2, 0.07 eV higher (its largest move is Y's 0.24 Å and its highest filled level lies about 0.9 eV above the valence band); C1, 0.37 eV higher. C4 and C5 don't count, since on relaxing a neighbour moves into the vacancy."]}, "run_times": {"this_property": ["The learned potential PET-OMat, relaxations of a supercell with a vacancy (131 atoms, 7 defect positions): 4.0 min on 16 vCPUs (AMD EPYC).", "r²SCAN relaxation in a fixed cell, 13 runs (6 k-points): from 63 s (132 atoms, 6 steps) to 3.9 min (131 atoms, 14 steps) on 16 vCPUs (AMD EPYC), summing to 28 min.", "r²SCAN single point, 37 runs: from 15 s (44 atoms, 18 k-points) to 5.0 min (131 atoms, 24 k-points) on 16 vCPUs, summing to 64 min.", "Together these used 25 vCPU-hours.", "Its runs, timed or not, include those on the perfect crystal, but not any shared ones behind its element's energy."]}}